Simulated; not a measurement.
{"property": "how strain changes a point defect's energies", "host": "B2 RuAl", "formula": "RuAl", "defect": "Pd on a site of Al", "symbol": "Pd_Al", "method": "Plane-wave PAW DFT, in a supercell of 128 sites with 6×6×6 k-points, Methfessel–Paxton smearing of 0.2 eV and the defect's own symmetry, at 0 K and without vibrations, dispersion or spin–orbit coupling. It started on that site and was rattled and relaxed, and no other site was searched. PBEsol relaxed the atoms to 0.005 eV/Å without strain, and to 0.01 at each strain of the series. r²SCAN and RPBE each moved the atoms again, without strain. Each method has its own lattice and elastic constants, and its cutoff's middle is 390 eV in PBEsol, 450 eV in r²SCAN and 390 eV in RPBE. Each relaxed cell was searched for lower electronic states of that symmetry. A strained one starts from the unstrained structure and magnetic order, so another form may come lower under strain. Dipoles come from the stress less the perfect supercell's, averaged over the defect's own symmetry.", "known_error": "On about 4×4×4 k-points the main method (PBEsol, or RPBE in Fe, Co and Ni) missed 63 measured volumes of solutes and vacancies in elemental metals by just over 25% of their mean size on average, with every clear sign right, which narrowly fails a mark that was set beforehand. It was worst in iron and for both vacancies that were checked, whose contractions came out about twice the measured ones. No compound was checked. The series' departures from straight lines depend on the k-mesh, and are unsure.", "definitions": "Strain and stress are positive in tension. The conventional cell's a lies along x and its b in the plane of x and y, and tensors are listed as xx, yy, zz, yz, xz and xy. The elastic dipole is minus the formation energy's slope in the strain, with the atoms' chemical potentials fixed. The relaxation volume is that energy's slope in the pressure, where 1 Å³ is 6.24 meV/GPa. It's the crystal's change of volume at a fixed number of sites. An atom's listed neighbours are only its nearest, and may leave out bonds that are over about a tenth longer. Under biaxial strain the crystal is a film on the named plane with a free face, and under uniaxial stress a bar along the named direction with free sides, both by linear elasticity.", "notes": [], "host_crystal": {"space_group": "Pm-3m", "a_b_c_Å": {"PBEsol": [2.976, 2.976, 2.976], "r²SCAN": [2.983, 2.983, 2.983], "RPBE": [3.021, 3.021, 3.021]}, "volume_per_atom_Å3": {"PBEsol": 13.18, "r²SCAN": 13.27, "RPBE": 13.79}, "bulk_modulus_GPa": {"PBEsol": 219, "r²SCAN": 221, "RPBE": 194}, "elastic_constants_in_PBEsol_GPa": {"C11": 337, "C12": 160, "C44": 136}}, "structure_in_PBEsol": {"point_group_within_0.04_Å": "m-3m", "in_words": "One Pd has 8 Ru at 2.60 Å, and lies on a site of Al, which in the perfect crystal has 8 neighbours at a mean 2.58 Å.", "nearest_atoms_Å": ["Pd 0.00 0.00 0.00", "Ru -1.50 -1.50 -1.50", "Ru -1.50 -1.50 1.50", "Ru 1.50 -1.50 -1.50", "Ru 1.50 -1.50 1.50", "Ru -1.50 1.50 -1.50", "Ru 1.50 1.50 -1.50", "Ru -1.50 1.50 1.50", "Ru 1.50 1.50 1.50"]}, "Bader_charges_and_volumes_in_PBEsol": "Pd -0.34 e and 14.1 Å³; the perfect host's Al +1.95 e and 5.3 Å³; the perfect host's Ru -1.95 e and 21.1 Å³", "elastic_dipole_eV": {"PBEsol": [3.2, 3.2, 3.2, 0.0, 0.0, 0.0], "r²SCAN": [3.7, 3.7, 3.7, 0.0, 0.0, 0.0], "RPBE": [3.5, 3.5, 3.5, 0.0, 0.0, 0.0]}, "relaxation_volume_Å3": {"PBEsol": 2.4, "r²SCAN": 2.7, "RPBE": 2.9}, "slopes_of_the_formation_energy": {"meV_per_%_of_biaxial_strain": {"(0 0 1)": {"PBEsol": -34, "r²SCAN": -40, "RPBE": -37}}, "meV_per_%_of_strain_under_uniaxial_stress": {"[1 0 0]": {"PBEsol": -12, "r²SCAN": -14, "RPBE": -13}}}, "agreement_of_the_methods": "Each of the defect's volumes and slopes has 3 methods. Of the 3 that aren't close to zero, they agree on every sign, and their range is a median 15% of the largest size.", "series_in_PBEsol": {"hydrostatic_pressure": {"volume_change_%": [-1.5, 0.0, 1.5], "pressure_GPa": [3.41, 0.0, -3.17], "defect": {"change_in_formation_energy_meV": [51, 0, -46], "mean_distance_from_Pd_to_its_8_nearest_Ru_Å": [2.588, 2.601, 2.614]}}, "biaxial_strain_on_(0 0 1)": {"strain_%": [-2.0, -1.0, 0.0, 1.0, 2.0], "stress_GPa": [-7.35, -3.56, 0.0, 3.35, 6.53], "volume_change_per_unit_strain": 1.05, "defect": {"change_in_formation_energy_meV": [56, 31, 0, -36, -77], "mean_distance_from_Pd_to_its_8_nearest_Ru_Å": [2.585, 2.593, 2.601, 2.609, 2.619]}}, "uniaxial_stress_along_[1 0 0]": {"strain_%": [-1.0, 0.0, 1.0], "stress_GPa": [-2.4, 0.0, 2.28], "volume_change_per_unit_strain": 0.36, "defect": {"change_in_formation_energy_meV": [10, 0, -13], "mean_distance_from_Pd_to_its_8_nearest_Ru_Å": [2.598, 2.601, 2.604]}}}, "run_times": ["PBEsol relaxation, in the DFT code (128 atoms): 63 s on 32 vCPUs (AMD EPYC 9755).", "PBEsol relaxation and search for lower states of the perfect supercell, in the DFT code (128 atoms): 69 s on 32 vCPUs (AMD EPYC).", "PBEsol relaxation and search for lower states, in the DFT code (128 atoms): 268 s on 32 vCPUs (AMD EPYC).", "PBEsol relaxations and searches for lower states under strain of the perfect supercell, in the DFT code, 3 runs (128 atoms): 167 to 805 s each on 32 vCPUs (AMD EPYC).", "PBEsol relaxations and searches for lower states under strain, in the DFT code, 3 runs (128 atoms): 426 to 944 s each on 32 vCPUs (AMD EPYC, Intel Xeon).", "r²SCAN relaxation and search for lower states of the perfect supercell, in the DFT code (128 atoms): 114 s on 32 vCPUs (AMD EPYC).", "r²SCAN relaxation and search for lower states, in the DFT code (128 atoms): 388 s on 32 vCPUs (AMD EPYC).", "RPBE relaxation and search for lower states of the perfect supercell, in the DFT code (128 atoms): 80 s on 32 vCPUs (AMD EPYC).", "RPBE relaxation and search for lower states, in the DFT code (128 atoms): 449 s on 32 vCPUs (AMD EPYC 9755)."]}